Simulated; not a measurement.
{"formula": "LaZnSbO", "space_group": "R-3m", "property": "spin–orbit splittings at the band edges", "method": {"name": "r²SCAN with spin–orbit coupling", "program": "dft", "known_error": "In our tests on 11 semiconductors with no atom heavier than tellurium, r²SCAN's split-off energies were typically 5% under the measured ones (in Carrier and Wei, arXiv:cond-mat/0403409), while its gaps are usually too narrow, and its spin splittings have had only one test against measurement (Sakano et al., arXiv:1205.3005)."}, "notes": ["The bands, and so the gap, were made self-consistent with spin–orbit coupling, with no atom moved.", "The crystal has an inversion, which with time reversal keeps every level twofold, so no band's spins are split.", "Coordinates of k are in the reciprocal axes of the conventional cell.", "The remaining notes are on the crystal's structure and ground state.", "With spin–orbit coupling a gap in r²SCAN is usually too narrow, so it needn't be nearer the real one than the gap without."], "caution": "The crystal's structure or ground state is in some doubt; see the notes after the results.", "values": {"r²SCAN_gap_without_the_coupling_eV": 0.5, "r²SCAN_gap_with_the_coupling_eV": 0.31, "valence_top_at": "zone-boundary point k = (0, 0, 1.5)", "conduction_bottom_at": "Γ", "valence_spin_splitting_meV": 0, "valence_spin_splitting_coefficient_α_eV_Å": 0, "conduction_spin_splitting_meV": 0, "conduction_spin_splitting_coefficient_α_eV_Å": 0}, "structure": {"cell": {"a": 4.271, "c": 33.594}, "sites": [["La", "6c", 0, 0, 0.1233], ["Zn", "6c", 0, 0, 0.3051], ["Sb", "6c", 0, 0, 0.388], ["O", "6c", 0, 0, 0.1921]], "relaxed_in": "r²SCAN", "starting_structure": "a guess, made by putting other elements into a structure that a learned potential had relaxed, and scaling its cell"}, "ground_state": {"method": "r²SCAN", "program": "dft", "energy_above_hull_meV_per_atom": 79, "magnetic_order": "none"}, "notes_on_the_results": {"notes": ["Without the coupling, neither edge is a threefold level that lies clear of the other bands, so no split-off energy is given.", "The remaining notes are on the crystal's structure and ground state.", "The crystal lies 79 meV per atom above another structure of this formula, one from the Materials Project in space group P4/nmm.", "In r²SCAN, a gap as narrow as this crystal's is often half the real one, or less."]}, "run_times": {"this_property": ["r²SCAN+SOC single point with band energies (8 atoms, 100 k-points, with a search for the band edges over many further k-points): 12 s on 16 vCPUs (AMD EPYC)."]}}